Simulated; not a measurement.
{"material": "bilayer CrSiTe₃", "family": "van der Waals bilayers", "design": {"layer": "CrSiTe3"}, "joint": "bilayer CrSiTe₃", "method": "Two layers in vacuum, at 0 K, with their atoms and lattice relaxed in r²SCAN+rVV10 (PAW, 500 eV, and 700 eV for the lattice). They are also pressed up to 1.2 Å closer and relaxed again, and the lower minimum is kept. Stiffnesses are those between the layers' centres of mass, with each plane of atoms free to move as a whole, and that for shear is the mean of two directions. The parted layers keep the joint's lattice. Where a crystal has two unlike gaps that alternate, only one is calculated. Band gaps are found on a k-mesh, where any spin–orbit shift is r²SCAN's, and any shift to HSE06 is interpolated from a mesh that may be coarser. Energies and forces have no spin–orbit coupling or dipole correction. No other stacking, magnetic order or charge-density wave is sought.", "check_against_measurements": {"summary": "Against the shear modes of few-layer graphene, hBN and 18 stacks of chalcogenides, measured by Raman scattering or pump and probe, the mean shear stiffness was 38% off in a change between two of them, and it met the check's bar only without Bi₂Te₃ (Zhao et al., 2014), which had been set aside beforehand. It was too low in every case, and by 26 to 62% in the tellurides, among them MnBi₂Te₄ (Bartram et al., 2022), the only magnet or ternary, and one crystal's softer direction was threefold off (Froehlicher et al., 2017). Against breathing modes the normal stiffness was too low in 17 of 20 crystals, and most of its error is from Bi₂Te₃ and MnBi₂Te₄, whose measurements others contradict. The gap was 0.15 Å wider on average than 26 bulk crystals' (Crystallography Open Database), or 0.08 Å without the four whose outermost atoms are pnictogens. The work of separation missed its bar, and at 0.19 J/m² off in a change did no better than predicting none.", "properties": {"shear stiffness": {"bar": "met", "least_change_taken_as_resolved": "40%"}, "normal stiffness": {"bar": "missed, with an error in a change of 76% on all 20 crystals, against a bar of 28%, and 104% for predicting no change", "least_change_taken_as_resolved": "80%"}, "gap between the layers": {"bar": "missed, with an error in a change of 0.33 Å, against a bar of 0.15, and 0.64 for predicting no change", "least_change_taken_as_resolved": "0.35 Å"}}, "failed": {"work of separation": "an error in a change of 0.19 J/m², against a bar of 0.10 and 0.19 for predicting no change"}}, "start": "The layers began as they lie in a library's structure of the crystal, which a learned potential had relaxed. Their gap began at 3.79 Å. Once relaxed, they were pressed 1.2 Å closer and relaxed again, which led to the same energy, within 0.002 J/m².", "spins": "The spins began parallel. The cell's moment is 12.00 μB.", "k_mesh": [9, 9], "values": {"normal_stiffness_GPa_per_nm": 41.2, "breathing_mode_per_cm": 24.6, "breathing_mode_share_of_rigid_motion": 1.0, "shear_stiffness_GPa_per_nm": 12.6, "shear_modes_per_cm": [13.6, 13.6], "gap_between_outermost_nuclei_angstrom": 3.538, "nearest_atoms": "Te–Te", "nearest_distance_angstrom": 4.16, "work_of_separation_J_per_m2": 0.274, "rigid_pull_angstrom_and_J_per_m2": [[-0.3635, 0.0395], [-0.1835, 0.0086], [-0.0035, 0.0], [0.1765, 0.0058], [0.3565, 0.0203], [0.5365, 0.0396], [0.7165, 0.0608], [0.8965, 0.0821], [1.0765, 0.1026]], "one_layer_as_it_lies_in_the_joint": {"method": "HSE06 without spin–orbit coupling", "band_gap_eV": 1.17}, "bilayer": {"method": "HSE06 without spin–orbit coupling", "band_gap_eV": 1.07}}, "structure_before_relaxing": {"lattice_angstrom": [[6.8305, 0.0, 0.0], [-3.4153, 5.9154, 0.0], [0.0, 0.0, 25.92]], "symbols": ["Cr", "Te", "Te", "Te", "Te", "Te", "Te", "Cr", "Si", "Si", "Cr", "Te", "Te", "Te", "Te", "Te", "Te", "Cr", "Si", "Si"], "positions_angstrom": [[0.0, 0.0, 9.342], [-0.961, 1.961, 7.6], [-1.237, 5.767, 7.6], [-2.179, 4.092, 11.063], [0.961, 1.983, 11.063], [1.217, 5.756, 11.063], [2.198, 4.103, 7.6], [0.0, 3.944, 9.321], [3.415, 1.972, 8.195], [3.415, 1.972, 10.468], [3.415, 1.972, 16.599], [2.454, 3.933, 14.857], [5.594, 1.824, 14.857], [4.652, 0.148, 18.32], [4.376, 3.955, 18.32], [1.217, 1.813, 18.32], [2.198, 0.159, 14.857], [0.0, 0.0, 16.578], [0.0, 3.944, 15.452], [0.0, 3.944, 17.725]], "layer": [0, 0, 0, 0, 0, 0, 0, 0, 0, 0, 1, 1, 1, 1, 1, 1, 1, 1, 1, 1]}, "structure": {"lattice_angstrom": [[6.7987, 0.0, 0.0], [-3.3993, 5.8878, 0.0], [0.0, 0.0, 25.92]], "symbols": ["Cr", "Te", "Te", "Te", "Te", "Te", "Te", "Cr", "Si", "Si", "Cr", "Te", "Te", "Te", "Te", "Te", "Te", "Cr", "Si", "Si"], "positions_angstrom": [[0.0, 0.0, 9.471], [-0.953, 1.958, 7.738], [-1.227, 5.734, 7.738], [-2.166, 4.081, 11.193], [0.948, 1.971, 11.193], [1.218, 5.723, 11.193], [2.18, 4.084, 7.738], [0.0, 3.925, 9.457], [3.399, 1.963, 8.341], [3.399, 1.963, 10.613], [3.399, 1.963, 16.467], [2.451, 3.916, 14.731], [5.565, 1.807, 14.731], [4.627, 0.154, 18.186], [4.352, 3.93, 18.186], [1.219, 1.804, 18.186], [2.181, 0.165, 14.731], [0.0, 0.0, 16.453], [0.0, 3.925, 15.311], [0.0, 3.925, 17.582]], "layer": [0, 0, 0, 0, 0, 0, 0, 0, 0, 0, 1, 1, 1, 1, 1, 1, 1, 1, 1, 1]}, "run_times": ["r²SCAN+rVV10 relaxation of the lattice in the DFT code, 2 runs (20 atoms): 373 to 375 s each on 16 vCPUs (AMD EPYC, Intel Xeon).", "r²SCAN+rVV10 relaxation, 3 runs (10 to 20 atoms): 63 to 129 s each on 16 vCPUs (AMD EPYC, Intel Xeon).", "r²SCAN+rVV10 single points, 66 runs (20 atoms): 24 to 276 s each on 16 vCPUs (AMD EPYC, Intel Xeon).", "r²SCAN+rVV10 band edges, 4 runs (10 to 20 atoms): 17 to 40 s each on 16 vCPUs (AMD EPYC).", "HSE06 band edges, 2 runs (10 to 20 atoms): 311 to 928 s each on 16 vCPUs (AMD EPYC, Intel Xeon)."]}